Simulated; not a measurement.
{"formula": "Mg3AsN", "space_group": "Pm-3m", "property": "band gap", "method": {"name": "HSE06, without phonons or spin–orbit coupling, but for the values that name the coupling", "program": "dft", "known_error": "In our tests on 150 semiconductors to which it gave 1 to 4 eV, HSE06 missed the measured gap by 0.3 eV on average, and was up to about 1 eV too narrow in ionic ones."}, "notes": ["In our tests on 16 gaps under 4 eV, HSE06 with the coupling was 0.2 eV narrower than measured on average, and it can be 1 eV narrower in an ionic crystal."], "values": {"band_gap_eV": 2.31, "gap_type": "direct", "valence_top_at": "Γ", "conduction_bottom_at": "Γ", "least_direct_gap_eV": 2.31, "band_gap_with_spin_orbit_eV": 2.24}, "structure": {"cell": {"a": 4.204}, "sites": [["Mg", "3c", 0, 0.5, 0.5], ["As", "1a", 0, 0, 0], ["N", "1b", 0.5, 0.5, 0.5]], "relaxed_in": "r²SCAN", "starting_structure": "a calculated one from the Materials Project"}, "ground_state": {"method": "r²SCAN", "program": "dft", "energy_above_hull_meV_per_atom": 0, "band_gap_eV": 2.08, "magnetic_order": "none"}, "notes_on_the_results": {"notes": ["The gap with spin–orbit coupling is HSE06's, less the 0.07 eV that the coupling takes from the gap in r²SCAN on this structure."]}, "run_times": {"this_property": ["HSE06 single point with band energies (5 atoms, 128 k-points, bands at 2 k-points): 7 s on 16 vCPUs (AMD EPYC).", "r²SCAN+SOC single point with band energies (5 atoms, 128 k-points, with a search for the band edges over many further k-points): 6 s on 16 vCPUs (AMD EPYC).", "Together these used 3.5 vCPU-minutes.", "Of these, the runs added for a study of the band edges with spin–orbit coupling (methods run: r²SCAN+SOC) used 96 vCPU-seconds.", "A calculation may also rest on runs that weren't added for it."]}}